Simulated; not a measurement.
{"formula": "HfFe4In", "space_group": "F-43m", "property": "magnetic moments under pressure", "method": {"name": "r²SCAN, from cells of slightly less and more volume with the shape and atoms relaxed, at 0 K", "program": "dft", "known_error": "In our tests of r²SCAN on three strongly magnetic metals, the net moment's fall with pressure was within 12% of the measured one in two of them, but three times too small in YFe₂, and in 29 crystals whose d ln m/d ln V was 1 or more, another meta-GGA found no magnetic order in half, and typically differed by a factor of two in the rest."}, "notes": ["The values leave out spin–orbit coupling.", "The remaining notes are on the crystal's structure and ground state.", "r²SCAN puts the magnetic metals Cr, Fe and Co too low in energy beside many of their compounds, so one that has been made can seem unstable, most of all where that element is among its competing phases.", "r²SCAN can give a metal moments that are too large, or that the real one lacks, and can choose the wrong order."], "structure": {"cell": {"a": 7.028}, "sites": [["Hf", "4a", 0, 0, 0], ["Fe", "16e", 0.6264, 0.6264, 0.6264], ["In", "4c", 0.25, 0.25, 0.25]], "relaxed_in": "r²SCAN", "starting_structure": "a calculated one from the Alexandria database"}, "values": {"log_moment_slope_with_log_volume": 1.09, "hydrostatic_bulk_modulus_GPa": 131}, "ground_state": {"method": "r²SCAN", "program": "dft", "energy_above_hull_meV_per_atom": 32, "magnetic_order": "ferrimagnetic"}, "notes_on_the_results": {"notes": ["With 2% less and more volume (steps of 0.02 in ln V), and the shape and atoms relaxed, in the same magnetic order, the pressure changes by +2.72 and −2.51 GPa, which is a bulk modulus of 131 GPa.", "The integral of the spin density's size, which is 1.99 μB per atom, changes by −2.22% when squeezed and by +2.13% when stretched, so d ln m/d ln V is 1.09. The net moment changes by −0.175 and +0.165 μB per formula unit."]}, "run_times": {"this_property": ["r²SCAN relaxation in a fixed cell, 3 runs (6 atoms, 1,024 k-points, spin-polarised, 3 steps): 11 to 14 s each on 16 vCPUs (AMD EPYC), summing to 36 s."]}}